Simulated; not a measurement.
{"formula": "Ca2AuZn", "space_group": "P2_1/m", "property": "orbital make-up of the electronic states", "method": {"name": "r²SCAN, with Löwdin's projections of the states", "program": "our DFT code", "known_error": "In our tests on 61 crystals, our DFT code and VASP agreed within 0.05 eV on a centre and 1 point on a share nine times in ten, but another choice of orbitals often changes a share by 10 to 60% of itself, and typically moves a centre by 0.1 eV, or by 0.3 for an early metal's d and 0.7 for a metal's p."}, "notes": ["Our DFT code projects the states on free atoms' orbitals, made orthogonal by Löwdin's method, and our own script averages over energy, so counts and shares are approximate.", "A shell's centre is the mean energy of the middle 80% of its filled states, over all its element's atoms, and its marks are the means around their 10% and 90% points. Its count includes its share of the bonds, so a formally empty shell has one too.", "In our tests against measurement (in arXiv:1505.05245 and arXiv:2007.11150), r²SCAN put the d states of Zn and Cd 1.6 to 3.2 eV too high.", "Energies are from the Fermi level, and states are counted down to −12 eV, or −17 for Zn 3d. A shell may have gaps between its marks, so its centre is a mean and needn't be a level. Weight in a distant band can pull a mark far out, and the centre too.", "Densities of states are of both spins, and are converged to about 5%, except beside narrow peaks and in dips. Those at the Fermi level are averaged over about 0.1 eV, so beside a steep edge they take in its tail.", "The empty d shell of Ca is projected on for the shares, and not for the counts.", "The d shell of Ca is wide enough to take in part of the neighbours' states, so its weight at the Fermi level can be too high.", "These states are calculated without spin–orbit coupling, which would split Au 5d."], "caution": "Some of these results are doubtful; see the notes after them.", "structure": {"cell": {"a": 5.927, "b": 4.43, "c": 8.372, "beta": 110.89}, "sites": [["Ca", "2e", 0.2067, 0.25, 0.4308], ["Ca", "2e", 0.2178, 0.25, 0.9251], ["Au", "2e", 0.6288, 0.25, 0.2839], ["Zn", "2e", 0.6376, 0.25, 0.7818]], "relaxed_in": "r²SCAN", "starting_structure": "a calculated one from the Alexandria database"}, "values": {"filled_shells": {"Au 5d": {"electrons_per_atom": 9.8, "centre_eV": -4.88, "lower_mark_eV": -5.4, "upper_mark_eV": -4.5}, "Zn 3d": {"electrons_per_atom": 10.0, "centre_eV": -7.55, "lower_mark_eV": -7.7, "upper_mark_eV": -7.4}}, "states_at_the_fermi_level_per_eV_per_atom": 0.67, "mean_states_per_eV_per_atom_in_ranges_from_the_fermi_level": {"−1.5 to 0 eV": 0.42, "−0.3 to 0 eV": 0.61, "0 to 0.3 eV": 0.7, "0 to 1.5 eV": 0.74}, "shares_at_the_fermi_level_percent": {"Ca 3d": 46, "Au 5d": 2, "the rest": 52}, "states_at_the_fermi_level_per_eV_per_atom_of_its_element": {"Ca 3d": 0.61, "Au 5d": 0.048, "Zn 3d": 0.005}}, "ground_state": {"method": "r²SCAN", "program": "our DFT code", "energy_above_hull_meV_per_atom": 21, "magnetic_order": "none"}, "notes_on_the_results": {"notes": ["Within 1.5 eV of the Fermi level the density of states, per eV and atom and averaged over about 0.1 eV, is highest (0.89) at the upper end of that range. Within 1.5 eV of the Fermi level it is lowest (0.31) at −0.90 eV.", "The rest of the states lies in shells that aren't named, such as most elements' outer s, or in no orbital, as between the atoms. At the Fermi level it is so large that the named shells are a poor description. Most metals' empty p shells aren't projected on, so their neighbours' counts and shares take in part of that weight."]}, "run_times": {"this_property": ["Our DFT code, r²SCAN single point with density of states, 2 runs (8 atoms, 280 k-points, 1,620-point k-mesh for the density of states): 32 to 37 s each on 16 vCPUs (AMD EPYC).", "Of these, the runs added for the analysis of the shells (methods run: r²SCAN) used 8.5 vCPU-minutes.", "Of these, the runs added for the analysis of the Fermi level (methods run: r²SCAN) used 9.9 vCPU-minutes.", "A calculation may also rest on runs that weren't added for it."]}}